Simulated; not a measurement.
{"formula": "Sr2CeTa2N6", "space_group": "I4/mmm", "property": "elastic stiffness", "method": {"name": "r²SCAN, from the stresses under strains of about 1% with the atoms relaxed, at 0 K", "program": "dft", "known_error": "In our tests of r²SCAN on semiconductors and insulators without moments, the bulk modulus was typically 6% from the measured one (167 crystals), and the shear modulus 4%, mostly too high (57)."}, "notes": ["The constants are the independent ones, in Voigt's notation, with x along a and y in the plane of a and b.", "The first three moduli are a polycrystal's, as Hill's means of Reuss's and Voigt's bounds, and they give the sound speeds and the Debye temperature. The hydrostatic bulk modulus is a single crystal's, in the limit of zero pressure. The minimum conductivity is Cahill's estimate of what vibrations alone would carry in the same solid fully disordered, at high temperature, and isn't the crystal's.", "An elastically stable crystal can still have unstable vibrations.", "The values leave out spin–orbit coupling.", "The remaining notes are on the crystal's structure and ground state.", "The gap in r²SCAN is typically 20 to 30% too narrow, by our tests."], "structure": {"cell": {"a": 3.981, "c": 20.696}, "sites": [["Sr", "4e", 0, 0, 0.1866], ["Ce", "2a", 0, 0, 0], ["Ta", "4e", 0, 0, 0.4022], ["N", "4e", 0, 0, 0.3115], ["N", "8g", 0, 0.5, 0.0718]], "relaxed_in": "r²SCAN", "starting_structure": "a calculated one, made by putting other elements into a structure from the Materials Project or the Crystallography Open Database and relaxing it with the learned potential PET-OMat"}, "values": {"bulk_modulus_GPa": 155, "shear_modulus_GPa": 79.2, "young_modulus_GPa": 203, "poisson_ratio": 0.28, "elastically_stable": true, "elastic_constants_GPa": {"C11": 270, "C12": 138, "C13": 94.6, "C33": 218, "C44": 65.5, "C66": 140}, "density_g_per_cm3": 7.71, "hydrostatic_bulk_modulus_GPa": 153, "bulk_modulus_bounds_GPa": [153, 157], "shear_modulus_bounds_GPa": [75.6, 82.9], "universal_anisotropy_index": 0.51, "bulk_over_shear_modulus": 1.95, "young_moduli_along_x_y_z_GPa": [187, 187, 174], "linear_compressibilities_along_x_y_z_per_TPa": [1.74, 1.74, 3.08], "longitudinal_sound_speed_km_per_s": 5.81, "transverse_sound_speed_km_per_s": 3.21, "mean_sound_speed_km_per_s": 3.57, "debye_temperature_K": 432, "minimum_lattice_thermal_conductivity_W_per_m_K": 1.1}, "ground_state": {"method": "r²SCAN", "program": "dft", "energy_above_hull_meV_per_atom": 0, "magnetic_order": "none"}, "run_times": {"this_property": ["r²SCAN relaxation in a fixed cell for the elastic constants, 2 runs (11 atoms, 100 k-points, 5 steps): 6 s each on 16 vCPUs (AMD EPYC).", "r²SCAN relaxation in a fixed cell for the elastic constants, 3 runs (11 atoms, 100 k-points): from 22 s (3 steps) to 37 s (5 steps) on 4 vCPUs (Intel Xeon), summing to 90 s.", "Together these used 9.2 vCPU-minutes."]}}